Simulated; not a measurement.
{"formula": "BeS", "space_group": "F-43m", "property": "core-level binding energy in X-ray photoemission", "of": {"line": "S 2p3/2"}, "method": {"name": "HSE06 without the valence electrons' spin–orbit coupling, with a core electron taken out of one atom in a supercell of 32 atoms, and the valence electrons relaxed (ΔSCF)", "program": "dft", "known_error": "In our tests without moments, this calculation in HSE06 missed 25 measured lines of B to Ti by 0.45 eV on average, mostly on the low side."}, "notes": ["The hole leaves the supercell charged. The DFT code adds 0.54 eV for its periodic images, with the electrons' permittivity of 4.9 that it gives in r²SCAN.", "Counted from the valence band's top, an energy tells as much of that top as of the atom's charge, and a spectrum that is counted from the Fermi level would lie higher.", "The energies are the calculation's own, with no measured line to set their scale. In the supercell, the DFT code's search for a lower state of the electrons was off. Satellites, vibrations and surfaces are left out.", "The remaining notes are on the crystal's structure and ground state.", "The gap in r²SCAN is typically 20 to 30% too narrow, by our tests."], "structure": {"cell": {"a": 4.869}, "sites": [["Be", "4a", 0, 0, 0], ["S", "4c", 0.25, 0.25, 0.25]], "relaxed_in": "r²SCAN", "starting_structure": "a measured one from the Crystallography Open Database"}, "values": {"binding_energy_from_the_valence_band_top_eV": 160.42, "counted_from": "the valence band's top"}, "ground_state": {"method": "r²SCAN", "program": "dft", "energy_above_hull_meV_per_atom": 0, "magnetic_order": "none"}, "notes_on_the_results": {"notes": ["The same calculation in plain r²SCAN gives 162.82 eV. Part of that difference is the core's own, and alike in all of the element's crystals."]}, "run_times": {"this_property": ["HSE06 single point (2 atoms, 128 k-points): 5 s on 16 vCPUs (AMD EPYC).", "r²SCAN DFPT permittivity and Born charges with their ground state (2 atoms, 7×7×7 k-mesh, 7×7×7 k-mesh for the density and further k-points of its own for the field's response): 4 s on 4 vCPUs (AMD EPYC).", "pydefect, image-charge correction: 2 s on 4 vCPUs (AMD EPYC).", "HSE06 ΔSCF core-level binding energy from a ground state and a spin-polarised core-hole run (32 atoms, 2×2×2 k-mesh): 63 s on 16 vCPUs (Intel Xeon).", "r²SCAN single point (2 atoms, 128 k-points): 3 s on 4 vCPUs (AMD EPYC).", "r²SCAN ΔSCF core-level binding energy from a ground state and a spin-polarised core-hole run (32 atoms, 2×2×2 k-mesh): 7 s on 16 vCPUs (Intel Xeon).", "Together these used 21 vCPU-minutes."]}}